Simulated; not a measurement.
{"formula": "Sr2CoHfO6", "space_group": "P4/mmm", "property": "optical response and colour of a metal", "method": {"name": "r²SCAN+U (U = 2.3 eV on Co)", "program": "dft", "known_error": "In our tests on 21 metals, its reflectance near 633 nm missed the measured one by 4 percentage points in the median, but by 19 to 28 in copper, TiN and AuAl₂, and in an earlier test by 38 in VN."}, "notes": ["The spectrum is that of independent particles, without local fields or spin–orbit coupling. The free electrons' damping isn't calculated, but taken as 0.1 eV. The transitions between bands are smeared by 0.1 eV, and their lifetimes, which would smooth peaks and dips, are left out.", "A reflectance is a flat surface's at normal incidence, and the colour is that of its mirror reflection in daylight. They and ε are means over polarisations. The film is free-standing and has that mean ε, and the sunlight is AM1.5G. The sphere is far smaller than the wavelength, and a value for a range is a mean over photon energy.", "These are the figures of the magnetic order that is given, and can change much with that order. The plasma energy and colour can be far off if the moments are false.", "The lowest plasmon is taken as the first energy at which ε₁ rises through zero with an ε₂ under 2, or under 5 if that zero is sharp. The strongest peak of energy loss can lie far higher.", "The remaining notes are on the crystal's structure and ground state.", "r²SCAN+U can choose the wrong magnetic order, or give one to a crystal that really has none."], "caution": "The crystal's structure or ground state is in some doubt; see the notes after the results.", "structure": {"cell": {"a": 4.053, "c": 7.739}, "sites": [["Sr", "2g", 0, 0, 0.2263], ["Co", "1c", 0.5, 0.5, 0], ["Hf", "1d", 0.5, 0.5, 0.5], ["O", "2e", 0, 0.5, 0.5], ["O", "2f", 0, 0.5, 0], ["O", "2h", 0.5, 0.5, 0.2326]], "relaxed_in": "r²SCAN+U (U = 2.3 eV on Co)", "starting_structure": "a calculated one from the Alexandria database"}, "values": {"unscreened_plasma_energy_of_free_electrons_eV": 2.09, "least_unscreened_plasma_energy_over_polarisations_eV": 1.52, "polarisation_of_plasmon_and_onset": "across c", "lowest_plasmon_eV": 1.09, "interband_onset_eV": null, "width_of_clear_window_above_plasmon_eV": 0.0, "reflectance_percent": {"450 nm": 20, "550 nm": 26, "633 nm": 25, "650 nm": 25}, "permittivity_at_633_nm": {"ε1": 5.2, "ε2": 5.1}, "interband_ε2": {"0.5 eV": 5.2, "0.75 eV": 3.1, "1 eV": 1.5, "1.25 eV": 0.93, "1.5 eV": 1.9, "2 eV": 5.0, "3 eV": 2.0, "5 eV": 1.3}, "colour_CIELAB": {"L*": 58, "a*": -5, "b*": 9, "C*": 11}, "sunlight_absorbed_by_an_opaque_piece_percent": 76, "daylight_through_a_10_nm_film_percent": 58, "width_of_hyperbolic_range_eV": 0.17, "absorption_of_a_small_sphere_in_water_um2_per_um3": {"400 to 700 nm": 19, "700 to 1350 nm": 7.0}, "mean_interband_ε2_from_800_to_2500_nm": 2.3}, "ground_state": {"method": "r²SCAN+U", "program": "dft", "energy_above_hull_meV_per_atom": 73, "magnetic_order": "ferromagnetic"}, "notes_on_the_results": {"notes": ["The free electrons' plasma energy is 2.09 eV (2.3 across c and 1.5 along c). The plasmon is given for light polarised across c, where the crystal conducts best. With the transitions between bands, the lowest plasmon lies at 1.09 eV, where that polarisation's ε₁ rises through zero and ε₂, with the free electrons' part, is 1.6. By axis, the lowest plasmons are: 1.09 eV across c and none under 8 eV (a zero at 0.53 eV is too damped) along c.", "Up to 8 eV, the mean ε₂ of the transitions between bands has local peaks of 5.9 at 2.3 eV, 1.9 at 5.4 eV and 5.0 at 7.4 eV. For light polarised across c, the ε₂ of the transitions between bands is already over 1 at 0.3 eV, the lowest energy that is looked at, so no onset is given. But it falls under 1 higher up. Counting only energies below 5 eV, it stays there longest from 3.50 eV, and that stretch ends at 5.05 eV. It is over 1 at the plasmon, so no clear window, in which it would stay under 1, opens there.", "Between 0.5 and 5 eV, a small sphere of it in water absorbs with its most prominent peak at 2.72 eV, where its cross-section for each volume is 32 μm² per μm³ and ε is −1.1 + 4.8i for the polarisation that absorbs most. The sphere's plasmon needs ε₁ near −3.5 and a small ε₂.", "From 0.68 eV to 0.85 eV the crystal is hyperbolic: ε₁ is negative for one polarisation and positive for another, and in both larger in size than ε₂. The loss matters least at 0.73 eV, where ε is −6.2 + 5.1i across c and 3.5 + 2.7i along c. Its lower end is set by the positive ε₁, and just beyond it ε is 2.8 + 2.9i along c. Its upper end is set by the negative ε₁, and just beyond it ε is −3.5 + 3.5i across c.", "The remaining notes are on the crystal's structure and ground state.", "Another structure of this formula, one from the Materials Project in space group Fm-3m, lies 32 meV per atom below the crystal.", "The Co ions lie on a symmetry axis and, by a rough count from the net moment, may have their d level partly filled, and no run started from a Jahn–Teller distortion that alternates from ion to ion. So r²SCAN+U could have missed a gap that needs such a distortion, or an order of the orbitals or charges.", "The crystal comes out as a metal with its U, which suits insulators: a U favours moments, and an order of charges or orbitals that would open a gap can be missed."]}, "run_times": {"this_property": ["r²SCAN+U single point with independent-particle optics (10 atoms, 784 k-points, 196-point k-mesh for the optics, 113 bands, k·p interpolation between the k-points, spin-polarised): 41 s on 16 vCPUs (AMD EPYC)."]}}